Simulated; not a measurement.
{"formula": "LiPd2AgH2", "space_group": "Cmmm", "property": "electric field gradients and quadrupole couplings", "method": {"name": "r²SCAN", "program": "our DFT code", "known_error": "In our tests on 74 crystals, 83 quadrupole couplings of various elements lay typically 10% from the measured ones, and within 25% four times in five, though small ones can be far off."}, "notes": ["The gradients are for atoms at rest. Vzz is the tensor's principal value of largest size. A coupling is the size of eQVzz/h, for the isotope's tabulated quadrupole moment Q (Stone, IAEA, INDC(NDS)-0833, 2021).", "The gradient at Pd is what is left of large parts that cancel. In our repeats of gradients over 0.3 × 10²¹ V/m² that passed our other checks, our DFT code's and VASP's sizes differed by over a quarter at 3 of 36 sites of Pd and 12 of 55 of Pt.", "Our tests had no ²H."], "caution": "Some of these results are doubtful; see the notes after them.", "values": {"sites": {"Li": {"Vzz_1e21_V_per_m2": 0.11, "asymmetry": 0.98, "isotope": "7Li", "quadrupole_coupling_size_MHz": 0.106, "highest_NQR_line_MHz": 0.061}, "Pd": {"Vzz_1e21_V_per_m2": 8.73, "asymmetry": 0.09, "isotope": "105Pd", "quadrupole_coupling_size_MHz": 139, "highest_NQR_line_MHz": 41.7}, "Ag": {"Vzz_1e21_V_per_m2": 6.5, "asymmetry": 0.34}, "H": {"Vzz_1e21_V_per_m2": -0.14, "asymmetry": 0.02, "isotope": "2H", "quadrupole_coupling_size_MHz": 0.0095, "highest_NQR_line_MHz": 0.0071}}}, "structure": {"cell": {"a": 5.541, "b": 8.538, "c": 2.791}, "sites": [["Li", "2a", 0, 0, 0], ["Pd", "4f", 0.25, 0.25, 0.5], ["Ag", "2b", 0.5, 0, 0], ["H", "4i", 0, 0.2373, 0]], "relaxed_in": "r²SCAN", "starting_structure": "a calculated one, made by putting other elements into a structure from the Materials Project or the Crystallography Open Database and relaxing it with the learned potential PET-OMat"}, "ground_state": {"method": "r²SCAN", "program": "our DFT code", "energy_above_hull_meV_per_atom": 42, "magnetic_order": "none"}, "notes_on_the_results": {"notes": ["At Pd, Ag and H, a coarser mesh of k-points may change the gradient by up to a quarter, or by 0.04 × 10²¹ V/m² where it is small.", "Where the asymmetry is near 1, Vzz's sign and axis say little."]}, "run_times": {"this_property": ["Our DFT code, r²SCAN single point with electric field gradients (6 atoms, 6,144 k-points): 27 s on 16 vCPUs (Intel Xeon).", "Our DFT code, r²SCAN single point with electric field gradients (6 atoms, 3,024 k-points): 41 s on 4 vCPUs (Intel Xeon).", "Together these used 9.9 vCPU-minutes."]}}